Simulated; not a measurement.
{"fragment": "SiClF2", "formula": "SiClF2", "face": "CoSi₂(110)", "about": "Part of a network of reactions for the thermal atomic layer deposition of CoSi2 on itself. The slab was cut from the crystal at rev-vdW-DF2's lattice (a = 5.349 Å), and is 7.6 Å thick, with its lowest 60% of atoms held and Co and Si outermost. In rev-vdW-DF2 its surface energy is 16% above that of the lowest face that was tried, (111), at chemical potentials midway between those of the film's equilibria with its two neighbouring solids. In rev-vdW-DF2's tests of this slab with Cl, CO and an adatom, a finer k-mesh than the energies' moved an energy of adsorption by up to 0.03 eV (1.8%), a wider cell (where the site was the same) by 0.02 eV (1.3%), and more held layers by 0.03 eV (1.8%), where the percentages are of those energies' mean size.", "method": "Plane-wave PAW DFT. rev-vdW-DF2 made the structures and vibrations, from starts that learned potentials proposed, and r²SCAN+rVV10, optB88-vdW and RPBE are single points on those structures. optB88-vdW is close kin to rev-vdW-DF2, so their agreement shows little, and RPBE has no dispersion, so it binds large fragments too weakly. A star marks what is adsorbed. Each fragment is alone in its cell on a clean face, where a film that grows is crowded and rough. Energies are electronic, with no zero-point energy unless they say so. The slab is Co30Si60, with its lowest 54 atoms held, in a cell of 1.21 nm² by 25 Å, with a dipole correction. Its k-mesh is 2×2 shifted for structures and 3×3 shifted for energies, which are extrapolated from a Gaussian smearing of 0.2 eV. Each energy had a search for lower electronic states. rev-vdW-DF2's also tested for a magnet, and the other methods have spin only where it found one. Free molecules and solids were relaxed in rev-vdW-DF2 too, in cells and meshes of their own, and each method has one cutoff for them and the slab. Atoms count as bonded within 1.22 times the sum of their covalent radii plus 0.1 Å, and hollows of different stacking aren't told apart. Wavenumbers are with the slab held still, so by the reduced mass the stretch of a bond to one of its atoms is too low, by up to about half where that atom is much the lighter.", "search": "The learned potential PET-MAD relaxed 112 starts, which were made by docking it at random sites. It then tried 64 changes to the lowest. Another learned potential relaxed 144 more starts. DFT relaxed 5 of the proposed structures.", "known_errors": ["Against 9 binding energies of H, O and small molecules on Ru, Rh and Ir, derived from measurements, the mean absolute error was 0.33 eV (29% of the mean size) in rev-vdW-DF2, 0.49 (43%) in r²SCAN+rVV10, 0.33 (29%) in optB88-vdW and 0.29 (25%) in RPBE. In rev-vdW-DF2, all of them were too strong. RPBE's error is mostly that of NH₃ and two alkanes, which it binds too weakly or not at all. In rev-vdW-DF2, 7 differences between them of over 0.2 eV (0.61 on average) were 25% off, and 100% had the right sign. So rev-vdW-DF2 missed our pass mark (0.2 eV and 25%, with differences under 50% off and 85% right in sign). Trends between faces are barely tested. No measured case had a halogen, a precursor or a large ligand, or was on Mo or a compound.", "A random 75 early fragments were searched again, about three times as hard and from another seed. In rev-vdW-DF2 that found a state over 0.1 eV lower (3% of a mean formation energy) in 6 of them, by at most 0.8 eV. The larger ones among them had had about 50 to 65 starts on PET-MAD, where later ones have 112."], "first_starts_that_became_something_else_on_PET-MAD": {"SiF2* + Cl*": 6, "SiClF* + F*": 1}, "formation_energy_eV": {"reaction": "2 HF(g) + SiH4(g) + HCl(g) → SiClF2* + 3.5 H2(g)", "rev-vdW-DF2": -4.23, "r²SCAN+rVV10": -4.5, "optB88-vdW": -4.36, "RPBE": -3.25, "range": "1.25 eV, 31% of their mean size (0.27 eV without RPBE)", "signs": "agree"}, "in_rev-vdW-DF2": {"bonded": "Si to 1 Co and 1 Si; Cl to 1 Co", "bonds_to_the_slab_Å": {"Si2–Co(s)": [2.23], "Si2–Si(s)": [2.92], "Cl4–Co(s)": [2.44]}, "own_bonds_Å": {"F1–Si2": 1.61, "Si2–F3": 1.61, "Si2–Cl4": 2.27}, "bader_charge_e": -0.18, "bader_charges_e": {"F1": -0.85, "Si2": 2.16, "F3": -0.85, "Cl4": -0.64}, "work_function_eV": {"clean": 5.09, "with_it": 5.58}, "d_band_centre_of_the_bonded_atoms_when_clean_eV": -1.17, "largest_move_of_a_slab_atom_Å": 0.14, "wavenumbers_cm-1": "37 59 74 147 165 172 197 240 327 375 813 859", "poses_and_their_eV_above_it_on_the_structures_mesh": [["Si to 1 Co and 1 Si; Cl to 1 Co", 0.0], ["Si to 1 Co", 0.0]], "structure_Å": "F1 0.00 0.00 3.16; Si2 1.07 0.75 2.23; F3 2.37 0.85 3.17; Cl4 0.31 2.88 2.45; Co(s) 1.32 0.14 0.10; Si(s) -0.63 1.33 -0.07; Co(s) 0.13 3.55 0.12"}, "run_times": ["a search for a fragment's poses with the learned potential PET-MAD (94 atoms): 734 s on 16 vCPUs (AMD EPYC).", "relaxations with a learned potential, and not DFT (94 atoms): 28 s on one shared H100.", "rev-vdW-DF2 relaxation of a slab, 6 runs (90 to 94 atoms): 25 to 511 s each on 16 vCPUs (AMD EPYC, Intel Xeon).", "rev-vdW-DF2 single point on a slab, with a search for lower electronic states, 4 runs (90 to 94 atoms): 59 to 470 s each on 16 vCPUs (AMD EPYC, Intel Xeon).", "r²SCAN+rVV10 single point on a slab, with a search for lower electronic states, 2 runs (90 to 94 atoms): 129 to 132 s each on 16 vCPUs (AMD EPYC).", "optB88-vdW single point on a slab, with a search for lower electronic states, 2 runs (90 to 94 atoms): 91 to 154 s each on 16 vCPUs (Intel Xeon).", "RPBE single point on a slab, with a search for lower electronic states, 2 runs (90 to 94 atoms): 38 to 53 s each on 16 vCPUs (AMD EPYC).", "rev-vdW-DF2 force constants of an adsorbate by finite differences in the DFT code (94 atoms): 641 s on 16 vCPUs (AMD EPYC)."]}